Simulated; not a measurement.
{"formula": "Zn2FeWO6", "space_group": "P2_1/c", "property": "magnetic ordering temperature, exchange couplings and magnons", "method": {"name": "r²SCAN+U (U = 2.5 eV on Fe and 3 eV on W) fit to collinear orders' energies, with a classical Monte Carlo", "program": "The DFT code and UppASD 6.0.2", "known_error": "On oxides and fluorides with a U it was mostly too low, and came within a quarter of the measured ordering temperature for 7 of 9 in our first test but only 1 of 11 in a second, where it gave 0.1 to 2 times the measured one, and it was far too high for a ferromagnetic iodide."}, "notes": ["The couplings are from the energies of collinear orders, with the relaxed crystal held. 18 runs were made, in cells of up to 40 atoms. The k-meshes have 24 to 48 points.", "The magnons are from linear spin-wave theory without anisotropy.", "The Curie–Weiss temperature is much rougher than an ordering temperature, and can have the wrong sign where couplings compete.", "A coupling's neighbours are the number of such pairs that an atom of its first site has, on average.", "With the same couplings, quantum spins S would have mean-field and Curie–Weiss temperatures (S + 1)/S times as large as these classical ones.", "With a U the couplings and magnons may still be too strong. Classical spins order too low, which can hide that in the temperature.", "The values leave out spin–orbit coupling.", "The remaining notes are on the crystal's structure and ground state.", "In our tests on oxides, the gap in r²SCAN with a U missed measured ones by 0.5 eV on average, and was about as often too wide as too narrow.", "r²SCAN+U can choose the wrong magnetic order, or give one to a crystal that really has none."], "structure": {"cell": {"a": 5.209, "b": 5.183, "c": 9.288, "beta": 122.33}, "sites": [["Zn", "4e", 0.2231, 0.0236, 0.7385], ["Fe", "2a", 0, 0, 0], ["W", "2d", 0.5, 0, 0.5], ["O", "4e", 0.1573, 0.1028, 0.2737], ["O", "4e", 0.2295, 0.6685, 0.0505], ["O", "4e", 0.4419, 0.1913, 0.0884]], "relaxed_in": "r²SCAN+U (U = 2.5 eV on Fe and 3 eV on W)", "starting_structure": "a calculated one from the Alexandria database"}, "values": {"neel_temperature_K": 16, "mean_field_temperature_K": 20, "curie_weiss_temperature_K": -21, "model_keeps_the_order": true, "magnon_bandwidth_meV": 2.9, "fastest_magnon_speed_km_per_s": 1.8, "slowest_magnon_speed_km_per_s": 1.3, "mean_spins_with_what_they_induce_μB": {"Fe": 4.0}, "chief_couplings": [{"pair": "Fe–Fe", "distance_Å": 5.18, "neighbours": 2, "spins": "parallel", "J_meV": -0.16}, {"pair": "Fe–Fe", "distance_Å": 5.21, "neighbours": 2, "spins": "opposed", "J_meV": -0.77}, {"pair": "Fe–Fe", "distance_Å": 5.32, "neighbours": 4, "spins": "opposed", "J_meV": -0.24}, {"pair": "Fe–Fe", "distance_Å": 5.44, "neighbours": 4, "spins": "parallel", "J_meV": 0.06}, {"pair": "Fe–Fe", "distance_Å": 7.35, "neighbours": 2, "spins": "opposed", "J_meV": -1.01}, {"pair": "Fe–Fe", "distance_Å": 7.85, "neighbours": 2, "spins": "opposed", "J_meV": -0.39}, {"pair": "Fe–Fe", "distance_Å": 9.29, "neighbours": 2, "spins": "parallel", "J_meV": -0.01}]}, "ground_state": {"method": "r²SCAN+U", "program": "dft", "energy_above_hull_meV_per_atom": 85, "magnetic_order": "antiferromagnetic"}, "notes_on_the_results": {"notes": ["They are fitted to E = −Σ J e·e over pairs of unit vectors, so a positive J favours parallel spins. There are 7 couplings, out to 9.3 Å, which take in those of longer bonds. The fit has no separate term for 5 bonds within that reach, the shortest at 7.35 Å, so their couplings are either missing or taken in by others. The fit misses the energies by 0.01 meV per spin, where those energies span 5.3 meV per spin.", "All of one atom's couplings add up to: Fe +5.20 meV. In such a sum each counts as positive where it favours this order. In the model, parallel spins lie 5.3 meV per spin above this order, with the structure held.", "In the model this order is stable against every small turn, so no spiral, canting or other order lies lower.", "The remaining notes are on the crystal's structure and ground state.", "Another structure of this formula, one from the Materials Project in space group P1, lies 21 meV per atom below the crystal."]}, "run_times": {"this_property": ["r²SCAN+U single point, 17 runs (spin-polarised): from 12 s (40 atoms, 30 k-points) to 67 s (40 atoms, 24 k-points) on 16 vCPUs, summing to 7.8 min.", "r²SCAN+U single point (20 atoms, 48 k-points, spin-polarised): 32 s on 4 vCPUs (Intel Xeon).", "UppASD, classical Heisenberg Monte Carlo temperature scan with the model's ground state and spin waves (4 spins and 36 couplings per cell, supercells of some thousands of spins): 14 s on 16 vCPUs (Intel Xeon).", "Together these used 2.2 vCPU-hours."]}}